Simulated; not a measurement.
{"formula": "ZnSe", "space_group": "F-43m", "property": "the electronic and static permittivities, Born charges and optical vibrations at Γ", "method": {"name": "the dielectric response, starting from the crystal as relaxed in HSE06+D3", "program": "our DFT code", "run_in": "HSE06+D3", "as_run": ["Our DFT code calculated the response to a field and the vibrations at Γ by perturbation theory in HSE06+D3, for the relaxed crystal."], "by_quantity": ["birefringence: HSE06+D3, of the electrons alone, at long wavelengths; in size", "refractive index: HSE06+D3, of the electrons alone, at long wavelengths"], "in_general": "Perturbation theory gives the electronic permittivity and, except in most magnets, the Born charges. Where it can't take the ground state's functional, another stands in. Harmonic vibrations give the ions' part. Against measurements, r²SCAN's electronic permittivity was typically 5% off (HSE06's 2%), at worst 31% high or 66% low, and the top frequency 3%. Across 120 crystals, r²SCAN's static permittivity was typically 4% off below 20, and 21% above. Our DFT code gives the electrons' response and force constants. A repeat uses VASP. Our own scripts take slopes where runs give only forces or Berry phases, impose symmetry and sum rules, find the modes, and apply Gonze and Lee's formulas."}, "notes": ["Our DFT code calculated the response to a field and the vibrations at Γ by perturbation theory in HSE06+D3, for the relaxed crystal."], "structure": {"cell": {"a": 5.622}, "sites": [["Zn", "4a", 0, 0, 0], ["Se", "4c", 0.25, 0.25, 0.25]], "relaxed_in": "HSE06+D3", "starting_structure": "a measured one from the Crystallography Open Database"}, "values": {"electronic_permittivity": 6.02, "static_permittivity": 8.7, "refractive_index": 2.453, "birefringence": 0, "lowest_optical_vibration_at_Γ_in_cm⁻¹": 218, "highest_vibration_at_Γ_without_the_longitudinal_shift_in_cm⁻¹": 218, "highest_vibration_at_Γ_with_the_longitudinal_shift_in_cm⁻¹": 262}, "notes_on_the_results": {"notes": ["Electronic permittivity ε∞, with the ions held: 6.02. Well below the gap and above the vibrations, the mean gives a refractive index of 2.453.", "Born charges in e, as means over directions: Zn +2.02, Se −2.02.", "Static permittivity, with the ions free and the cell held: 8.70. The ions' part comes from the vibration at 218 cm⁻¹, whose kinetic energy is 55% Zn and 45% Se.", "Optical vibrations at Γ, without the longitudinal shift, in cm⁻¹: 218* (×3). Those marked * are infrared-active. With the field that a long polar wave brings, the highest frequency in any direction is 262 cm⁻¹."]}, "run_times": {"this_calculation": ["Our DFT code, HSE06+D3 DFPT Γ-point phonons with their ground state (2 atoms, 7×7×7 k-mesh): 35 s on 16 vCPUs (Intel Xeon).", "Our DFT code, HSE06 single point (2 atoms, 5×5×5 k-mesh): 4 s on 16 vCPUs (Intel Xeon).", "Our DFT code, HSE06 DFPT permittivity and Born charges with their ground state (2 atoms, 5×5×5 k-mesh, 6×6×6 k-mesh for the field's response in a reduced basis, 3×3×3 k-mesh for the exact exchange in that response): 25 s on 16 vCPUs (Intel Xeon).", "Together these used 17 vCPU-minutes."]}}